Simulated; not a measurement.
{"formula": "AmReH9", "space_group": "P6_3/mmc", "property": "Bader charges", "method": {"name": "r²SCAN, with Bader's analysis of the density", "program": "our DFT code", "known_error": "In our tests on over 100 crystals, our DFT code's and VASP's mean charges of an element differed by 0.01 e in the median, and by about 0.3 e at most, in perchlorates, where our DFT code's match a calculation with all the electrons."}, "notes": ["A Bader charge is not an oxidation state: in a salt it's usually smaller, and in an alloy it also counts how the atoms share the space.", "Our own script averages the atoms' charges, and gives any maximum of the density on a bond between two like atoms of a non-metal or metalloid to those atoms.", "The values leave out spin–orbit coupling.", "The remaining notes are on the crystal's structure and ground state.", "Nearly all the compounds of Am from which the hull is built are copies of like elements' compounds, so a missing competing phase is likelier than usual.", "A partly filled 5f shell has several states in r²SCAN, and a calculation can end in one that is up to 0.1 eV per atom above the lowest, with another gap and another ranking of the magnetic orders. In our tests against measurement, r²SCAN bound trivalent americium too weakly, by about 0.8 eV for each Am atom, and tetravalent by 0.4. So it can make americium divalent where it really isn't.", "The ground state's moments on americium are the spins alone, without the orbital moments that spin–orbit coupling brings. In trivalent americium, the usual kind, the orbital moment cancels the spin, so americium may really have no moment.", "r²SCAN puts the filled 5f levels of americium too high and the empty ones too low, so the real gap may be much wider than r²SCAN's.", "With spin–orbit coupling a gap in r²SCAN is usually too narrow, so it needn't be nearer the real one than the gap without.", "r²SCAN can choose the wrong magnetic order, or give one to a crystal that really has none."], "caution": "The crystal's structure or ground state is in some doubt; see the notes after the results.", "structure": {"cell": {"a": 4.905, "c": 9.033}, "sites": [["Am", "2a", 0, 0, 0], ["Re", "2c", "1/3", "2/3", 0.25], ["H", "6h", 0.1377, 0.2754, 0.25], ["H", "12k", 0.4758, 0.9516, 0.1171]], "relaxed_in": "r²SCAN", "starting_structure": "a guess, made by putting other elements into another crystal's structure, with its cell estimated from like compounds, by learned potentials and a fit to DFT's volumes"}, "values": {"mean_charges_e": {"Am": 1.6, "Re": 1.24, "H": -0.32}, "mean_basin_volumes_Å3": {"Am": 21.4, "Re": 13.2, "H": 6.6}}, "ground_state": {"method": "r²SCAN", "program": "our DFT code", "energy_above_hull_meV_per_atom": 0, "magnetic_order": "ferromagnetic", "kind_of_order_is_decided_in_this_method": false}, "notes_on_the_results": {"notes": ["The remaining notes are on the crystal's structure and ground state.", "The magnetic order is undecided, since the lowest states are too close to rank with confidence.", "The gap depends on the order: in r²SCAN and on the same k-points, another state, with opposed spins and no net moment, has a gap that is 0.33 eV wider."]}, "run_times": {"this_property": ["Our DFT code, r²SCAN single point with Bader charges (22 atoms, 256 k-points, spin-polarised): 21 s on 16 vCPUs (Intel Xeon)."]}}